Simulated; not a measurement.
{"molecule": "Mo(CO)3(CNMe)", "what": "How tricarbonyl(methyl isocyanide)molybdenum ionises, takes up an electron and breaks into ions, in the gas", "formula": "C5H3MoNO3", "ligands": {"CO": "carbonyl", "CNMe": "methyl isocyanide"}, "about": "Each species is calculated as one molecule in vacuum, in its lowest form found. Molecules are chosen to fill series, and some have never been made.", "series": ["The ions of M(CO)3(CNMe), in the gas", "The ions of Mo(CO)3L (L neutral), in the gas", "The ions of Mo(CO)ₙ(CNMe), in the gas", "Ions by the loss of CO from M(CO)3(CNMe), in the gas", "Ions by the loss of CO from Mo(CO)3L (L neutral), in the gas", "Ions by the loss of CO from Mo(CO)ₙ(CNMe), in the gas", "Ions by the loss of CNMe from M(CO)3(CNMe), in the gas", "Ions by the loss of L from Mo(CO)3L (L neutral), in the gas", "Ions by the loss of CNMe from Mo(CO)ₙ(CNMe), in the gas"], "method": {"program": "PySCF 2.15.1, with density fitting. Our own code converges most of its orbitals, by direct minimisation, moves the atoms, and does some of its sums in a faster order.", "structures": "Relaxed in ωB97X-D3(BJ) and def2-TZVP (def2-SVP on C and H past 12 atoms), with core potentials beyond Kr, and with diffuse s and p functions for an anion. Differences of its forces gave the harmonic vibrations. Hirshfeld's charges and spins rest on spherical, spin-restricted Hartree–Fock atoms in their ground configurations, with fractional fillings.", "search": "A neutral's shapes, conformers and spins were searched with the learned potential OrbMol-v2, and then with DFT. Each ion was relaxed in its likely spins, first in def2-SVP, from the neutral's structure, from forms that the potential proposed and, with up to 8 atoms, from stretched and bent ones. It's the lowest form that any start reached, even if its bonds changed. Other isomers weren't searched for, and may lie lower.", "energies": "Differences of single points on those structures, with all electrons and scalar relativity (X2C), in x2c-TZVPPall with diffuse s, p and d functions (on H, x2c-TZVPall with a diffuse s). Each electronic state is the lowest found in ωB97X-D3(BJ), and the other methods start from it. Open shells are unrestricted, and so is a singlet where that was found to lower it. The main method is ωB97M-V, whose VV10 term is added after convergence, and B2GP-PLYP is a double hybrid. Each species has the spin that is lowest in ωB97M-V, unless all three other functionals put another lower. PBE0, and r²SCAN more so, tend to spread a hole or an extra electron too widely, which makes such ions too stable. An anion counts only if it holds its electron, in ωB97M-V and at its own structure, since the energy of one that doesn't depends on the basis.", "shared_terms": "Every method's value includes the same spin–orbit shift, from two-component X2C with Boettger's screening, in a split-valence basis, with 30% exact and 70% non-collinear Slater exchange, whose spin part is scaled where a transition metal's spin would otherwise change. In tests that scaling itself lowered a state by up to 0.14 eV (2% of an ionisation energy), and which states had it isn't recorded. The shift can also miss much of a degenerate level's lowering, which matters most in small radicals of heavy metals. Adiabatic values and thresholds are for 0 K, with the same unscaled zero-point energies. Vertical ones have none. An affinity is positive where the anion lies below the neutral.", "neutrals_whose_search_was_refined_in_PBE0-D3(BJ)_in_dft": ["CO", "Mo(CO)3", "CNMe"]}, "checks_against_measurements": ["On 24 measured vertical ionisation energies of transition metals' compounds (d⁰ and d¹⁰ halides and oxides, metallocenes and two carbonyls), ωB97M-V is off by a mean of 0.22 eV (2.3%), which passes the limit of 5% that was set beforehand, as do its trends. Its mean signed error is -0.7%, and its largest is 0.64 eV. Its differences between related molecules are 32% off, and 27 of the 30 that are clearly not zero have the right sign. The other methods' mean errors are PBE0-D3(BJ) 3.5% on 24, r²SCAN-D4 4.2% on 24, B2GP-PLYP-D3(BJ) 4.2% on 24, CCSD(T) 1.6% on 16.", "On 23 measured adiabatic ionisation energies of transition metals' compounds (small oxides, carbonyls, Cp compounds and three monofluorides), ωB97M-V is off by a mean of 0.22 eV (2.9%), which passes the limit of 5% that was set beforehand, as do its trends. It had no case like this one, so this counts as unchecked.", "On 36 measured adiabatic electron affinities of transition metals' compounds (mostly oxides and carbonyls, with only two halides), ωB97M-V is off by a mean of 0.20 eV (9.8%), which passes the limit of 12% that was set beforehand, as do its trends. It had no case like this one, so this counts as unchecked.", "On 14 measured vertical detachment energies (two thirds of them of metal halides' closed-shell anions), ωB97M-V is off by a mean of 0.13 eV (2.7%), but that is too few to judge. It gave no value for 1 more. Its mean signed error is -2.0%, and its largest is 0.22 eV. Its differences between related molecules are 17% off, and 5 of the 5 that are clearly not zero have the right sign. The other methods' mean errors are PBE0-D3(BJ) 11.1% on 14, r²SCAN-D4 15.0% on 14, B2GP-PLYP-D3(BJ) 5.4% on 14, CCSD(T) 1.2% on 14.", "On 16 measured thresholds of dissociative ionisation (of halomethanes, three hydrides and three carbonyls), ωB97M-V is off by a mean of 0.25 eV (2.1%), which passes the limit of 3% that was set beforehand, as do its trends. It had no case like this one, so this counts as unchecked.", "Vertical affinities and the other thresholds have no check of their own."], "check_of_the_search": "120 of these molecules, of up to 25 atoms, were drawn at random and calculated again from other starts, with twice the search. Of 63 main-group ones, 59 kept their ionisation energies and adiabatic affinity within 0.05 eV (about 0.5% of an ionisation energy), and in 1 a value changed by over 0.2 eV or only one search found the ion. Of 57 with a transition metal, 54 kept their ionisation energies and adiabatic affinity within 0.05 eV (about 0.5% of an ionisation energy), and in none a value changed by over 0.2 eV or only one search found the ion.", "check_in_a_second_code": "Psi4 1.11 repeated ωB97M-V's single points for 56 small molecules drawn at random, from its own first guess and with no search for the electronic state. Of 99 adiabatic ionisation energies and affinities, 88 agree within 0.02 eV (about 0.2% of an ionisation energy, or 1% of an affinity), and 9 differ by over 0.1 eV. In 8 of those Psi4's total energies are the higher, as they would be if it stopped in a higher state. The median difference is 0.3 meV. ", "doubts": ["Some of these results are doubtful; see the notes after them."], "ionisation": {"vertical_ionisation_energy": {"eV": {"ωB97M-V": 7.21, "PBE0-D3(BJ)": 7.48, "r²SCAN-D4": 7.55, "B2GP-PLYP-D3(BJ)": 7.59}, "agreement": "They agree on its sign, and span 0.38 eV (5% of ωB97M-V's).", "of_which_eV": {"spin–orbit": -0.01}}, "adiabatic_ionisation_energy": {"eV": {"ωB97M-V": 6.89, "PBE0-D3(BJ)": 7.27, "r²SCAN-D4": 7.42, "B2GP-PLYP-D3(BJ)": 7.41}, "agreement": "They agree on its sign, and span 0.53 eV (8% of ωB97M-V's).", "of_which_eV": {"zero-point": -0.01, "spin–orbit": 0.0}}, "the_ion's_relaxation_from_the_neutral's_structure_in_ωB97M-V_eV": -0.32, "the_orbital_that_is_emptied_in_ωB97M-V": {"percent_on": {"Mo 4d": 68, "O 2p": 15, "C 2p": 11, "N 2p": 4}, "rms_radius_Å": 1.9, "without_that_electron_it_is_a": "doublet"}}, "attachment": {"vertical_electron_affinity": {"eV": {"ωB97M-V": 0.74, "PBE0-D3(BJ)": 0.92, "r²SCAN-D4": 1.0, "B2GP-PLYP-D3(BJ)": 0.91}, "agreement": "They agree on its sign, and span 0.26 eV (35% of ωB97M-V's).", "of_which_eV": {"spin–orbit": 0.01}}, "adiabatic_electron_affinity": {"eV": {"ωB97M-V": 1.05, "PBE0-D3(BJ)": 1.27, "r²SCAN-D4": 1.44, "B2GP-PLYP-D3(BJ)": 1.21}, "agreement": "They agree on its sign, and span 0.39 eV (37% of ωB97M-V's).", "of_which_eV": {"zero-point": 0.06, "spin–orbit": 0.0}}, "anion's_vertical_detachment_energy": {"eV": {"ωB97M-V": 1.71, "PBE0-D3(BJ)": 1.87, "r²SCAN-D4": 1.92, "B2GP-PLYP-D3(BJ)": 1.79}, "agreement": "They agree on its sign, and span 0.21 eV (12% of ωB97M-V's).", "of_which_eV": {"spin–orbit": 0.0}}, "the_ion's_relaxation_from_the_neutral's_structure_in_ωB97M-V_eV": -0.26, "the_extra_electron's_orbital_in_the_relaxed_anion_in_ωB97M-V": {"percent_on": {"C 2p": 48, "Mo 4d": 17, "Mo 5s": 8, "N 2p": 7, "O 2p": 6, "beyond the free atoms' filled and partly filled shells": 8}, "rms_radius_Å": 2.4, "without_that_electron_it_is_a": "singlet"}}, "breaking": {"a_threshold_is": "The least energy that an electron has to bring, for two parts at rest in their lowest forms. An ion can appear later than that, since no barrier or rate of breaking is calculated, and attachment happens only at the molecule's resonances, which aren't calculated either. A negative threshold means that the step gives out energy. To break a bond into neutrals or an ion pair, an electron usually has to excite the molecule first, which can take several eV more than the energy given. Only the breaks that are listed were calculated, and another, such as one within a ligand or the loss of H2 or HX, may need less.", "breaks": [{"parts": [{"species": "Mo(CO)2(CNMe)", "name": "dicarbonyl(methyl isocyanide)molybdenum", "spins": {"Mo(CO)2(CNMe)": "singlet", "Mo(CO)2(CNMe)⁺": "doublet", "Mo(CO)2(CNMe)⁻": "doublet"}, "in_ωB97M-V_eV": {"adiabatic ionisation energy": 6.58, "adiabatic electron affinity": 0.78}}, {"species": "CO", "name": "carbon monoxide", "spins": {"CO": "singlet", "CO⁺": "doublet"}, "in_ωB97M-V_eV": {"adiabatic ionisation energy": 14.21}, "notes": ["No form of CO⁻ was found that holds its electron and lies less than 1 eV above CO, in ωB97X-D3(BJ) and without zero-point energy."]}], "thresholds": [{"bond dissociation energy at 0 K": "Mo(CO)3(CNMe) → Mo(CO)2(CNMe) + CO", "eV": {"ωB97M-V": 1.72, "PBE0-D3(BJ)": 1.93, "r²SCAN-D4": 2.01, "B2GP-PLYP-D3(BJ)": 1.9}, "agreement": "They agree on its sign, and span 0.29 eV (17% of ωB97M-V's).", "of_which_eV": {"zero-point": -0.09, "spin–orbit": 0.0}}, {"dissociative ionisation": "e⁻ + Mo(CO)3(CNMe) → Mo(CO)2(CNMe)⁺ + CO + 2 e⁻", "eV": {"ωB97M-V": 8.3, "PBE0-D3(BJ)": 8.85, "r²SCAN-D4": 9.04, "B2GP-PLYP-D3(BJ)": 9.0}, "agreement": "They agree on its sign, and span 0.74 eV (9% of ωB97M-V's).", "of_which_eV": {"zero-point": -0.09, "spin–orbit": 0.0}, "dissociation_energy_of_Mo(CO)3(CNMe)⁺_into_these_in_ωB97M-V_eV": 1.41}, {"dissociative ionisation": "e⁻ + Mo(CO)3(CNMe) → Mo(CO)2(CNMe) + CO⁺ + 2 e⁻", "eV": {"ωB97M-V": 15.94, "PBE0-D3(BJ)": 15.91, "r²SCAN-D4": 15.84, "B2GP-PLYP-D3(BJ)": 15.92}, "agreement": "They agree on its sign, and span 0.10 eV (1% of ωB97M-V's).", "of_which_eV": {"zero-point": -0.09, "spin–orbit": 0.0}, "dissociation_energy_of_Mo(CO)3(CNMe)⁺_into_these_in_ωB97M-V_eV": 9.05}, {"dissociative attachment": "e⁻ + Mo(CO)3(CNMe) → Mo(CO)2(CNMe)⁻ + CO", "eV": {"ωB97M-V": 0.95, "PBE0-D3(BJ)": 0.95, "r²SCAN-D4": 0.91, "B2GP-PLYP-D3(BJ)": 0.84}, "agreement": "They agree on its sign, and span 0.11 eV (12% of ωB97M-V's).", "of_which_eV": {"zero-point": -0.11, "spin–orbit": -0.01}, "dissociation_energy_of_Mo(CO)3(CNMe)⁻_into_these_in_ωB97M-V_eV": 2.0}, {"ion pair": "e⁻ + Mo(CO)3(CNMe) → Mo(CO)2(CNMe)⁻ + CO⁺ + e⁻", "eV": {"ωB97M-V": 15.16, "PBE0-D3(BJ)": 14.93, "r²SCAN-D4": 14.75, "B2GP-PLYP-D3(BJ)": 14.87}, "agreement": "They agree on its sign, and span 0.41 eV (3% of ωB97M-V's).", "of_which_eV": {"zero-point": -0.1, "spin–orbit": -0.01}}]}, {"parts": [{"species": "Mo(CO)3", "name": "tricarbonylmolybdenum", "spins": {"Mo(CO)3": "singlet", "Mo(CO)3⁺": "doublet", "Mo(CO)3⁻": "doublet"}, "in_ωB97M-V_eV": {"adiabatic ionisation energy": 7.71, "adiabatic electron affinity": 1.08}}, {"species": "CNMe", "name": "methyl isocyanide", "spins": {"CNMe": "singlet", "CNMe⁺": "doublet", "CNMe⁻": "doublet"}, "in_ωB97M-V_eV": {"adiabatic ionisation energy": 11.43, "adiabatic electron affinity, to CNMe⁻ (as loosely held pieces)": -0.23}, "notes": ["CNMe⁻ has 1 stretched or broken N–C bond (3.40 Å). Without the long bond, its pieces are CN (Hirshfeld charge -0.92) and CH3 (Hirshfeld charge -0.08).", "In the search's def2-SVP, the lowest form with the neutral's bonds is a doublet 0.9 eV higher, which may not be a minimum."]}], "thresholds": [{"bond dissociation energy at 0 K": "Mo(CO)3(CNMe) → Mo(CO)3 + CNMe", "eV": {"ωB97M-V": 1.66, "PBE0-D3(BJ)": 1.86, "r²SCAN-D4": 1.9, "B2GP-PLYP-D3(BJ)": 1.89}, "agreement": "They agree on its sign, and span 0.24 eV (14% of ωB97M-V's).", "of_which_eV": {"zero-point": -0.06, "spin–orbit": 0.0}}, {"dissociative ionisation": "e⁻ + Mo(CO)3(CNMe) → Mo(CO)3⁺ + CNMe + 2 e⁻", "eV": {"ωB97M-V": 9.37, "PBE0-D3(BJ)": 9.94, "r²SCAN-D4": 10.1, "B2GP-PLYP-D3(BJ)": 10.14}, "agreement": "They agree on its sign, and span 0.77 eV (8% of ωB97M-V's).", "of_which_eV": {"zero-point": -0.08, "spin–orbit": 0.0}, "dissociation_energy_of_Mo(CO)3(CNMe)⁺_into_these_in_ωB97M-V_eV": 2.49}, {"dissociative ionisation": "e⁻ + Mo(CO)3(CNMe) → Mo(CO)3 + CNMe⁺ + 2 e⁻", "eV": {"ωB97M-V": 13.09, "PBE0-D3(BJ)": 13.04, "r²SCAN-D4": 12.96, "B2GP-PLYP-D3(BJ)": 13.15}, "agreement": "They agree on its sign, and span 0.19 eV (1% of ωB97M-V's).", "of_which_eV": {"zero-point": -0.05, "spin–orbit": 0.0}, "dissociation_energy_of_Mo(CO)3(CNMe)⁺_into_these_in_ωB97M-V_eV": 6.21}, {"dissociative attachment": "e⁻ + Mo(CO)3(CNMe) → Mo(CO)3⁻ + CNMe", "eV": {"ωB97M-V": 0.58, "PBE0-D3(BJ)": 0.58, "r²SCAN-D4": 0.54, "B2GP-PLYP-D3(BJ)": 0.55}, "agreement": "They agree on its sign, and span 0.04 eV (7% of ωB97M-V's).", "of_which_eV": {"zero-point": -0.07, "spin–orbit": -0.01}, "dissociation_energy_of_Mo(CO)3(CNMe)⁻_into_these_in_ωB97M-V_eV": 1.63}, {"dissociative attachment": "e⁻ + Mo(CO)3(CNMe) → Mo(CO)3 + CNMe⁻ (as loosely held pieces)", "eV": {"ωB97M-V": 1.89, "PBE0-D3(BJ)": 2.18, "r²SCAN-D4": 1.99, "B2GP-PLYP-D3(BJ)": 2.06}, "agreement": "They agree on its sign, and span 0.29 eV (15% of ωB97M-V's).", "of_which_eV": {"zero-point": -0.31, "spin–orbit": 0.0}, "dissociation_energy_of_Mo(CO)3(CNMe)⁻_into_these_in_ωB97M-V_eV": 2.94}, {"ion pair": "e⁻ + Mo(CO)3(CNMe) → Mo(CO)3⁺ + CNMe⁻ (as loosely held pieces) + e⁻", "eV": {"ωB97M-V": 9.61, "PBE0-D3(BJ)": 10.25, "r²SCAN-D4": 10.2, "B2GP-PLYP-D3(BJ)": 10.31}, "agreement": "They agree on its sign, and span 0.70 eV (7% of ωB97M-V's).", "of_which_eV": {"zero-point": -0.33, "spin–orbit": 0.0}}]}], "notes": ["In ωB97M-V the lowest dissociative ionisation here is e⁻ + Mo(CO)3(CNMe) → Mo(CO)2(CNMe)⁺ + CO + 2 e⁻, at 8.30 eV. It's the lowest in the other methods too.", "In ωB97M-V the lowest dissociative attachment here is e⁻ + Mo(CO)3(CNMe) → Mo(CO)3⁻ + CNMe, at 0.58 eV. It's the lowest in the other methods too."]}, "structures": [{"species": "Mo(CO)3(CNMe)", "spin": "singlet", "spins_relaxed": ["singlet", "triplet", "quintet"], "starts_relaxed": {"by the learned potential": 74, "by DFT": 6}, "in_ωB97X-D3(BJ)": {"parts": [{"part": "Mo", "count": 1, "Hirshfeld_charge_e": 0.35}, {"part": "CO", "count": 1, "distances_Å": {"Mo–C": 2.01}, "Hirshfeld_charge_e": -0.13}, {"part": "CO", "count": 2, "distances_Å": {"Mo–C": 1.915}, "Hirshfeld_charge_e": -0.18}, {"part": "CNMe", "count": 1, "distances_Å": {"Mo–C": 2.139}, "Hirshfeld_charge_e": 0.14}], "angles_degrees": {"C–Mo–C": [87, 88, 91, 178]}, "zero_point_energy_eV": 1.989, "atoms_Å": "Mo 0.000 0.000 0.000; C -0.128 1.982 0.307; O -0.120 3.117 0.490; C 1.253 -0.081 1.446; O 2.030 -0.136 2.304; C 1.502 0.338 -1.139; O 2.426 0.532 -1.811; C 0.191 -2.107 -0.316; N 0.412 -3.238 -0.471; C 0.764 -4.602 -0.648; H 1.149 -5.009 0.298; H -0.119 -5.178 -0.959; H 1.542 -4.683 -1.421"}}, {"species": "Mo(CO)3(CNMe)⁺", "spin": "doublet", "⟨S²⟩_in_ωB97M-V": 0.75, "spins_relaxed": ["doublet", "quartet"], "electronic_energies_of_other_low_spins_over_this_one_eV": {"quartet": {"ωB97M-V": 0.26, "PBE0-D3(BJ)": 0.39, "r²SCAN-D4": 0.53, "B2GP-PLYP-D3(BJ)": 0.48}}, "starts_relaxed": {"by the learned potential": 58, "by DFT": 4}, "in_ωB97X-D3(BJ)": {"parts": [{"part": "Mo", "count": 1, "Hirshfeld_charge_e": 0.56, "Hirshfeld_spin": 0.75}, {"part": "CO", "count": 1, "distances_Å": {"Mo–C": 2.109}, "Hirshfeld_charge_e": 0.1, "Hirshfeld_spin": 0.08}, {"part": "CO", "count": 2, "distances_Å": {"Mo–C": 1.967}, "Hirshfeld_charge_e": 0.02, "Hirshfeld_spin": 0.07}, {"part": "CNMe", "count": 1, "distances_Å": {"Mo–C": 2.18}, "Hirshfeld_charge_e": 0.31, "Hirshfeld_spin": 0.05}], "angles_degrees": {"C–Mo–C": [82, 86, 89, 94, 96, 176]}, "zero_point_energy_eV": 1.975, "atoms_Å": "Mo 0.000 0.000 0.000; C -0.659 1.949 0.461; O -0.960 3.011 0.701; C 1.364 -0.039 1.417; O 2.183 -0.062 2.208; C 1.455 0.877 -0.981; O 2.324 1.379 -1.522; C 0.565 -2.035 -0.541; N 0.905 -3.100 -0.819; C 1.342 -4.419 -1.158; H 2.430 -4.478 -1.023; H 0.838 -5.138 -0.498; H 1.078 -4.620 -2.205"}}, {"species": "Mo(CO)3(CNMe)⁻", "spin": "doublet", "⟨S²⟩_in_ωB97M-V": 0.78, "spins_relaxed": ["doublet", "quartet"], "starts_relaxed": {"by the learned potential": 54, "by DFT": 6}, "in_ωB97X-D3(BJ)": {"parts": [{"part": "Mo", "count": 1, "Hirshfeld_charge_e": 0.19, "Hirshfeld_spin": 0.36}, {"part": "CO", "count": 1, "distances_Å": {"Mo–C": 1.997}, "Hirshfeld_charge_e": -0.3, "Hirshfeld_spin": 0.21}, {"part": "CO", "count": 2, "distances_Å": {"Mo–C": 1.911}, "Hirshfeld_charge_e": -0.29, "Hirshfeld_spin": -0.02}, {"part": "CNMe", "count": 1, "distances_Å": {"Mo–C": 2.072}, "Hirshfeld_charge_e": -0.3, "Hirshfeld_spin": 0.46}], "angles_degrees": {"C–Mo–C": [86, 90, 98, 168]}, "zero_point_energy_eV": 1.933, "atoms_Å": "Mo 0.000 0.000 0.000; C -0.090 1.974 0.293; O -0.053 3.127 0.468; C 1.351 -0.148 1.343; O 2.181 -0.252 2.164; C 1.436 0.244 -1.236; O 2.316 0.383 -1.996; C -0.325 -2.021 -0.320; N -0.381 -3.225 -0.501; C 0.750 -4.138 -0.569; H 0.649 -4.911 0.210; H 0.755 -4.646 -1.547; H 1.709 -3.608 -0.431"}}], "notes_on_the_results": {"doubts": ["ωB97M-V lies 0.59 eV outside the other functionals' range for e⁻ + Mo(CO)3(CNMe) → Mo(CO)3⁺ + CNMe⁻ (as loosely held pieces) + e⁻ (and over 0.3 eV for the adiabatic ionisation energy and 2 more thresholds), so the main value is unsure. In smaller compounds of transition metals where it did so, CCSD(T) usually lay towards the others.", "The quartet of Mo(CO)2(CNMe)⁺ lies too close to its doublet to be sure of its spin."]}, "run_times": ["search over shapes, conformers and spins, with the learned potential OrbMol-v2, 2 runs (11 to 13 atoms): 53 to 77 s each on 4 vCPUs (AMD EPYC, Intel Xeon).", "ωB97X-D3(BJ) relaxations of a neutral species, with its vibrations, and its single points in four functionals and with spin–orbit coupling, and its ions at that structure, its Hartree–Fock orbitals and its dipole in small fields, in PySCF, 3 runs (7 to 13 atoms): 567 to 1,794 s each on 8 vCPUs (AMD EPYC, Intel Xeon).", "search over the ions' shapes, conformers and spins, with the learned potential OrbMol-v2, 4 runs (6 to 13 atoms): 18 to 110 s each on 4 vCPUs (AMD EPYC, Intel Xeon).", "ωB97X-D3(BJ) relaxations of a cation, with its vibrations, and its single points in four functionals and with spin–orbit coupling, in PySCF, 3 runs (7 to 13 atoms): 955 to 1,835 s each on 8 vCPUs (AMD EPYC, Intel Xeon).", "ωB97X-D3(BJ) relaxations of an anion, with its vibrations, and its single points in four functionals and with spin–orbit coupling, in PySCF, 3 runs (7 to 13 atoms): 1,132 to 4,134 s each on 8 vCPUs (AMD EPYC, Intel Xeon).", "ωB97X-D3(BJ) relaxations of a neutral species, with its vibrations, and its single points in four functionals and with spin–orbit coupling, and its ions at that structure, its Hartree–Fock orbitals and its dipole in small fields, in PySCF, 2 runs (2 to 6 atoms): 21 to 98 s each on 4 vCPUs (AMD EPYC).", "ωB97X-D3(BJ) relaxations of a cation, with its vibrations, and its single points in four functionals and with spin–orbit coupling, in PySCF, 2 runs (2 to 6 atoms): 26 to 166 s each on 4 vCPUs (AMD EPYC).", "ωB97X-D3(BJ) relaxations of an anion, in PySCF (2 atoms): 14 s on 4 vCPUs (AMD EPYC).", "ωB97X-D3(BJ) relaxations of an anion, with its vibrations, and its single points in four functionals and with spin–orbit coupling, in PySCF (6 atoms): 338 s on 4 vCPUs (AMD EPYC)."]}